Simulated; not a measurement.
{"formula": "C12H24Br2FeN24O6", "space_group": "P-1", "property": "surface energy and band edges", "of": {"face": "(1 -1 0)", "termination": "H (out of 3 H), with BrO at 0.40 Å, 2 H (out of 3 H) at 0.54 Å and H at 0.68 Å beneath it as cut"}, "method": {"name": "r²SCAN+rVV10 on a slab, with HSE06 for the band edges that are marked so", "program": "dft", "known_error": "In our tests on ten faces, ionisation energies were on average 0.4 eV off in HSE06 and 0.8 in r²SCAN, and up to 1.1 and 1.7 too low (MgO), and seven faces' affinities 0.3 and 0.4 eV off on average, and up to 0.9 and 1.2; the surface energy is untested."}, "notes": ["Layers, chains or molecules can stay where the learned potential left them, with forces under the limit, so the outer atoms' moves are unsure.", "The cut isn't flat, but goes round some atoms.", "The slab is bare and stoichiometric. A learned potential (PET-OMat) chose its cut and starting positions, from which r²SCAN+rVV10 relaxed it, with its middle held. A reconstruction may have been missed."], "caution": "Some of these results are doubtful; see the notes after them.", "structure": {"cell": {"a": 7.188, "b": 8.122, "c": 12.306, "alpha": 77.65, "beta": 75.57, "gamma": 88.95}, "sites": [["Fe", "1a", 0, 0, 0], ["C", "2i", 0.0678, 0.9676, 0.6705], ["C", "2i", 0.1343, 0.1638, 0.7538], ["C", "2i", 0.2656, 0.2662, 0.01], ["C", "2i", 0.4689, 0.7864, 0.1089], ["C", "2i", 0.4751, 0.1516, 0.2816], ["C", "2i", 0.4868, 0.6215, 0.655], ["O", "2i", -0.0025, 0.5104, 0.1349], ["O", "2i", 0.0794, 0.4425, 0.3411], ["O", "2i", 0.1481, 0.7951, 0.9971], ["N", "2i", 0.0063, 0.0833, 0.2199], ["N", "2i", 0.0379, 0.0397, 0.8333], ["N", "2i", 0.1589, 0.1228, 0.6501], ["N", "2i", 0.2365, 0.1309, 0.9732], ["N", "2i", 0.2717, 0.2199, 0.5514], ["N", "2i", 0.2959, 0.1409, 0.4729], ["N", "2i", 0.3785, 0.6029, 0.7591], ["N", "2i", 0.4013, 0.7471, 0.7989], ["N", "2i", 0.4174, 0.2247, 0.3743], ["N", "2i", 0.4052, 0.0971, 0.8978], ["N", "2i", 0.4493, 0.54, 0.034], ["N", "2i", 0.4516, 0.322, 0.9598], ["H", "2i", 0.0307, 0.6034, 0.5951], ["H", "2i", 0.0405, 0.4864, 0.2067], ["H", "2i", 0.0645, 0.9009, 0.6039], ["H", "2i", 0.0866, 0.6849, 0.0428], ["H", "2i", 0.1405, 0.5188, 0.8378], ["H", "2i", 0.1329, 0.5332, 0.3668], ["H", "2i", 0.1904, 0.2791, 0.7652], ["H", "2i", 0.1624, 0.3278, 0.0668], ["H", "2i", 0.2356, 0.7806, 0.924], ["H", "2i", 0.3223, 0.7733, 0.1598], ["H", "2i", 0.4245, 0.0274, 0.2811], ["H", "2i", 0.5064, 0.5313, 0.6006], ["Br", "2i", 0.2617, 0.7338, 0.4312]], "relaxed_in": "r²SCAN+rVV10", "starting_structure": "a measured one from the Crystallography Open Database", "slab": {"atoms": 207, "thickness_A": 16.0, "surface_cell": {"a": 10.95, "b": 12.31, "gamma": 71.2}}}, "values": {"surface_energy_J_per_m2": 0.26, "ionisation_energy_eV": 4.98, "electron_affinity_eV": 4.35, "ionisation_energy_hse06_eV": 5.87, "electron_affinity_hse06_eV": 3.95, "gap_at_face_eV": 0.63, "tensile_surface_stress_averaged_over_directions_N_per_m": 0.0, "outer_atoms_move_out_from_slab_middle_A": {"H": -0.26}}, "ground_state": {"method": "r²SCAN+rVV10", "program": "dft", "energy_above_hull_meV_per_atom": 339, "magnetic_order": "none"}, "notes_on_the_results": {"notes": ["Relaxing moves O atoms by up to 2.7 Å, so the values are of a face that has rearranged, and may no longer end as it was cut.", "The band edges in HSE06 rest on its gap for the crystal, of 1.91 eV. If this gap lies between the filled and the empty d levels of Fe, HSE06 may overstate it, since in pyrite it sets such levels over 1 eV farther apart than GW does (Zhang and Jiang, 2021, Front. Chem. 9, 747972).", "The cut breaks only hydrogen bonds, 1.6 H···Br (2.33 Å), 1.6 H···N (1.76 Å) and 1.6 H···O (1.71 Å) per nm², for the two new faces together.", "Another cut of this face gives 0.25 J/m².", "The remaining notes are on the crystal's structure and ground state.", "Its volume ends 6% smaller than in the measured structure from which it began. The calculation leaves out thermal and zero-point expansion.", "At its size, the gap in r²SCAN+rVV10 is typically 20 to 40% too narrow, by our tests, and can be under half the real one."]}, "run_times": {"this_property": ["The learned potential PET-OMat, first guess at the structure, which DFT may not use (69 atoms): 41 s on 4 vCPUs (AMD EPYC).", "The learned potential PET-OMat, screening and relaxations of candidate slabs, 6 runs: from 11 s (at most 128 atoms) to 17 min (at most 200 atoms, 7 faces) on 16 vCPUs, summing to 45 min.", "r²SCAN+rVV10 single point, 20 runs: from 29 s (69 atoms, 60 k-points) to 15 min (207 atoms, 32 k-points, cell with vacuum) on 16 vCPUs, summing to 70 min.", "r²SCAN+rVV10 relaxation in a fixed cell, 8 runs (cell with vacuum): from 2.5 min (138 atoms, 6 k-points, 12 steps) to 8.3 min (138 atoms, 8 k-points, 34 steps) on 16 vCPUs (Intel Xeon), summing to 32 min.", "r²SCAN+rVV10 single point with band energies, 5 runs: from 21 s (69 atoms, 36 k-points, bands at 1 k-point) to 6.9 min (207 atoms, 12 k-points, bands at 17 k-points, cell with vacuum) on 16 vCPUs (Intel Xeon), summing to 14 min.", "HSE06 single point with band energies (69 atoms, 18 k-points, bands at 1 k-point): 79 s on 32 vCPUs (Intel Xeon).", "HSE06 single point, 3 runs (138 atoms, 4 k-points, cell with vacuum): 5.4 to 5.9 min each on 16 vCPUs (Intel Xeon), summing to 17 min.", "Together these used 48 vCPU-hours.", "These runs were for 5 cuts of its faces together."]}}